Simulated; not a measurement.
{"formula": "Ta5GaSn2", "space_group": "I4/mcm", "property": "Bader charges", "method": {"name": "r²SCAN, with Bader's analysis of the density", "program": "our DFT code", "known_error": "In our tests on over 100 crystals, our DFT code's and VASP's mean charges of an element differed by 0.01 e in the median, and by about 0.3 e at most, in perchlorates, where our DFT code's match a calculation with all the electrons."}, "notes": ["Sites are numbered by element in the order of the structure's list, and are given only where an element's atoms differ by 0.05 e or more.", "A Bader charge is not an oxidation state: in a salt it's usually smaller, and in an alloy it also counts how the atoms share the space.", "Our own script averages the atoms' charges, and gives any maximum of the density on a bond between two like atoms of a non-metal or metalloid to those atoms.", "Electrons between the atoms, as in an electride, count as an atom's unless the density has a maximum there.", "The values leave out spin–orbit coupling.", "The remaining notes are on the crystal's structure and ground state.", "r²SCAN puts grey tin, the reference for Sn, about 0.1 eV per atom too far below white tin, the metal (against the real difference in Mehl et al., arXiv:2010.07168). So a metal's formation energy can be about 0.1 eV too high for each Sn atom, as our fit to measured intermetallics also finds, with a wide scatter. That changes its energy above the hull only where elemental Sn is a competing phase."], "structure": {"cell": {"a": 10.58, "c": 5.173}, "sites": [["Ta", "4b", 0, 0.5, 0.25], ["Ta", "16k", 0.0708, 0.2183, 0], ["Ga", "4a", 0, 0, 0.25], ["Sn", "8h", 0.1689, 0.6689, 0]], "relaxed_in": "r²SCAN", "starting_structure": "a calculated one, made by putting other elements into a structure from the Materials Project or the Crystallography Open Database and relaxing it with the learned potential PET-OMat"}, "values": {"mean_charges_e": {"Ta": 0.56, "Ga": -0.92, "Sn": -0.95}, "charges_of_unlike_sites_e": {"Ta1": 0.44, "Ta2": 0.59}, "mean_basin_volumes_Å3": {"Ta": 17.1, "Ga": 16.2, "Sn": 21.4}}, "ground_state": {"method": "r²SCAN", "program": "our DFT code", "energy_above_hull_meV_per_atom": 21, "magnetic_order": "none"}, "run_times": {"this_property": ["Our DFT code, r²SCAN single point with Bader charges (16 atoms, 320 k-points): 82 s on 4 vCPUs (AMD EPYC)."]}}